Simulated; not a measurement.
{"formula": "Sc2NiSn6", "space_group": "Cmmm", "property": "relaxed structure and formation energy", "method": {"name": "r²SCAN", "program": "dft", "known_error": "On alloys and other crystals with few anions or none in our tests, it missed measured formation enthalpies by 0.05 eV per atom and volumes by 1.5% on average. Its competing phases and elements may have used any of our builds. Put on one zero, their energies agreed within 0.13 meV per atom in nine of ten, but about one magnetic run in fifty ended in another state."}, "notes": ["A learned potential took the relaxation's first steps, and DFT finished it. No distortion of lower symmetry was looked for, except any that an order of spins or orbitals brings, so the crystal may be unstable against one.", "The values with spin–orbit coupling rest on a further run, with no atom moved. All the others leave it out.", "The hull is built from a list of measured and predicted phases of these elements, in the same method. Most of those were relaxed by a learned potential and then loosely by DFT, which in a few left the potential's cell as it was.", "In our tests the cohesive energies of 22 transition metals missed by 0.4 eV per atom on average, and a compound carries its elements' errors in proportion.", "The states at the Fermi level are averaged over about 0.1 eV.", "A label such as Sn1 counts that element's sites, in the structure's order.", "The formation energy is relative to hcp Sc (ferromagnetic in r²SCAN, unlike the real metal; the moments lower that metal by about 40 meV per Sc atom), ferromagnetic fcc Ni and grey Sn.", "Our list of phases has no other structure of this formula, so none was compared.", "r²SCAN puts grey tin, the reference for Sn, about 0.1 eV per atom too far below white tin, the metal (against the real difference in Mehl et al., arXiv:2010.07168). So a metal's formation energy can be about 0.1 eV too high for each Sn atom, as our fit to measured intermetallics also finds, with a wide scatter. That changes its energy above the hull only where elemental Sn is a competing phase."], "values": {"formation_energy_eV_per_atom": -0.365, "energy_above_hull_meV_per_atom": 9, "cohesive_energy_eV_per_atom": 3.95, "band_gap_eV": 0.0, "states_at_fermi_level_per_eV_per_atom": 0.31, "unenhanced_sommerfeld_coefficient_mJ_per_K2_per_mol_of_atoms": 0.74, "density_g_per_cm3": 7.09, "volume_Å3_per_atom": 22.4, "magnetic_order": "none", "formation_energy_with_spin_orbit_eV_per_atom": -0.363, "band_gap_with_spin_orbit_eV": 0.0, "states_at_fermi_level_with_spin_orbit_per_eV_per_atom": 0.32, "dimensions_of_bonding": 3, "is_polar": false, "nearest_neighbours_Å": {"Ni–Sn": 2.67, "Sn–Sn": 2.92, "Sc–Sn": 3.08}, "neighbours": {"Sc": "10 Sn (4 at 3.08, 4 at 3.16 and 2 at 3.35 Å)", "Ni": "8 Sn at 2.67 Å [cube]", "Sn1": "2 Ni at 2.67 Å (107° apart), 7 Sn (4 at 3.02, 1 at 3.18 and 2 at 3.62 Å) and 2 Sc at 3.16 Å", "Sn2": "2 Ni at 2.67 Å (106° apart), 7 Sn (4 at 3.02, 1 at 3.20 and 2 at 3.61 Å) and 2 Sc at 3.16 Å", "Sn3": "6 Sn (2 at 2.92, 2 at 3.61 and 2 at 3.62 Å) and 6 Sc (4 at 3.08 and 2 at 3.35 Å) [distorted cuboctahedron]"}, "shortest_distances_of_other_pairs_Å": {"Sc–Sc": 3.82}, "lowest_mixture_of_other_formulas": [{"formula": "ScSn2", "space_group": "I4_1/amd", "share_of_atoms": 0.417, "formation_energy_eV_per_atom": -0.473, "structure_is_from": "the Materials Project"}, {"formula": "Sn", "share_of_atoms": 0.306}, {"formula": "Sc3Ni4Sn3", "space_group": "P3m1", "share_of_atoms": 0.278, "formation_energy_eV_per_atom": -0.634, "structure_is_from": "our own calculations"}], "energy_above_that_mixture_meV_per_atom": 9}, "structure": {"cell": {"a": 4.27, "b": 22.048, "c": 4.283}, "sites": [["Sc", "4i", 0, 0.1781, 0], ["Ni", "2c", 0.5, 0, 0.5], ["Sn", "4i", 0, 0.4278, 0], ["Sn", "4j", 0, 0.0725, 0.5], ["Sn", "4j", 0, 0.2952, 0.5]], "relaxed_in": "r²SCAN", "before_relaxation": {"source": "a calculated one, made by putting other elements into a structure from the Materials Project or the Crystallography Open Database and relaxing it with the learned potential PET-OMat", "space_group": "Cmmm", "cell": {"a": 4.338, "b": 21.85, "c": 4.354}, "sites": [["Sc", "4i", 0, 0.1799, 0], ["Ni", "2c", 0.5, 0, 0.5], ["Sn", "4i", 0, 0.4267, 0], ["Sn", "4j", 0, 0.074, 0.5], ["Sn", "4j", 0, 0.2965, 0.5]]}}, "notes_on_the_results": {"notes": ["The relaxed crystal is itself among the listed phases, one built by analogy.", "No lower state came from starting with parallel spins."]}, "run_times": {"relaxation_and_ground_state": ["r²SCAN single point, 5 runs (9 atoms): from 13 s (160 k-points, light settings) to 25 s (480 k-points) on 4 vCPUs (AMD EPYC), summing to 97 s.", "r²SCAN relaxation (9 atoms, 243 k-points, 5 steps): 12 s on 16 vCPUs (AMD EPYC).", "r²SCAN single point with band energies (9 atoms, 243 k-points, bands at 214 k-points): 11 s on 16 vCPUs (AMD EPYC).", "r²SCAN single point with density of states (9 atoms, 100 k-points, 800-point k-mesh for the density of states): 9 s on 16 vCPUs (AMD EPYC).", "r²SCAN+SOC single point with density of states (9 atoms, 100 k-points, 800-point k-mesh for the density of states): 26 s on 16 vCPUs (AMD EPYC).", "Together these used 22 vCPU-minutes."]}}